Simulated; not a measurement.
{"formula": "BiScTe3", "space_group": "R3m", "property": "point defect", "of": {"defect": "interstitial Bi"}, "method": {"name": "r²SCAN+rVV10 supercell at one k-point, searched from several starting structures in PBEsol, corrected for its size, and set against HSE06's band edges", "program": "VASP 6.6.1, with our DFT code for the band edges and the permittivity, and pydefect 0.10.1 for the correction", "known_error": "This sort of defect wasn't checked systematically, but donors' levels deeper than 0.1 eV were 0.4 eV from measured ones on average, and anion vacancies' 0.6 eV; formation energies were 0.5 eV off for Schottky and Frenkel pairs, nearly all in halides, and a like calculation of neutral oxygen vacancies was 0.8 eV off."}, "notes": ["Charges from +3 to −1 were calculated, in a supercell of 50 atoms whose images lie 11.2 Å apart. There, at one mean-value k-point, away from Γ, VASP relaxed 20 defect structures with PBEsol, and then, with r²SCAN+rVV10, the best at each charge that the defect held. A relaxation stops, often at its first step in the second functional, once it is predicted to gain under 4 meV more in the first or 8 meV in the second, and that gain is counted. One that runs out of steps may have up to 50 meV left. The size correction (after Kumagai and Oba) uses a static permittivity of 17 to 43 by axis.", "The remaining notes are on the crystal's structure and ground state.", "Without spin–orbit coupling, the gap in r²SCAN+rVV10 of a compound of Pb, Bi or Po can be far wider than the real one, as it is in PbTe and Bi₂Te₃.", "With spin–orbit coupling a gap in r²SCAN+rVV10 is usually too narrow, so it needn't be nearer the real one than the gap without."], "caution": "Some of these results are doubtful; see the notes after them.", "structure": {"cell": {"a": 4.248, "c": 30.965}, "sites": [["Bi", "3a", 0, 0, 0], ["Sc", "3a", 0, 0, 0.2038], ["Te", "3a", 0, 0, 0.3895], ["Te", "3a", 0, 0, 0.5946], ["Te", "3a", 0, 0, 0.8221]], "relaxed_in": "r²SCAN+rVV10", "starting_structure": "a calculated one, made by putting other elements into a structure from the Materials Project or the Crystallography Open Database and relaxing it with the learned potential PET-OMat"}, "values": {"host_band_gap_eV": 1.29, "stable_charges": [3, 2, 1, -1], "further_charges_may_be_stable": true, "transition_levels": [{"charges": "+3/+2", "above_valence_band_eV": 0.29, "below_conduction_band_eV": 1.0}, {"charges": "+2/+1", "above_valence_band_eV": 0.48, "below_conduction_band_eV": 0.81}, {"charges": "+1/-1", "above_valence_band_eV": 0.68, "below_conduction_band_eV": 0.61}], "formation_energy_with_fermi_level_at_valence_band_top_eV": {"+3": 0.97, "+2": 1.26, "+1": 1.74, "0": 2.89, "-1": 3.09}, "formation_energy_with_fermi_level_in_mid_gap_eV": 2.38, "growth_for_these_energies": {"favours_the_defect": "most", "chemical_potentials_from_elements_at_0_K_eV": {"Bi": -0.04}, "in_equilibrium_with": ["the phases into which the crystal would decompose, in its place", "solid Bi₂Te₃ from the Materials Project", "solid Bi₄Te₃ from the Materials Project"]}, "opposite_growth": {"chemical_potentials_from_elements_at_0_K_eV": {"Bi": -0.67}, "in_equilibrium_with": ["the phases into which the crystal would decompose, in its place", "elemental Te", "solid Bi₂Te₃ from the Materials Project"], "adds_to_formation_energy_eV": 0.63}, "unpaired_electrons": {"+3": 0, "+2": 1, "+1": 0, "-1": 0}, "capture_of_a_carrier": {"charge_before": 2, "captures": "electron", "zero_phonon_line_eV": 0.81, "relaxation_energy_eV": 0.16, "mean_phonon_energy_meV": 18, "huang_rhys_factor": 9.1, "classical_barrier_to_nonradiative_capture_eV": 0.64, "emission_peak_if_radiative_eV": 0.65, "emission_width_at_300_K_eV": 0.22}}, "ground_state": {"method": "r²SCAN+rVV10", "program": "our DFT code", "energy_above_hull_meV_per_atom": 23, "magnetic_order": "none"}, "notes_on_the_results": {"notes": ["Aligned by the mean electrostatic potential, HSE06's valence-band top lies 0.11 eV below r²SCAN+rVV10's, and its conduction-band bottom 0.17 eV above r²SCAN+rVV10's, whose gap is 1.01 eV with the supercell's settings. Spin–orbit coupling is left out, and may narrow that gap by up to about 1 eV. Unless it is said below, a deep level stays put while those edges move, so its depth changes by that edge's shift.", "The level (+1/−1) takes more than one electron at once (negative U), and there the charge 0 lies 0.47 eV higher.", "At a charge of +3, it has 6 Te at 2.96 to 3.14 Å and 1 Sc at 3.29 Å. At a charge of +2, with one unpaired electron and 62% of the atoms' spin on one Sc and one Bi, it has 6 Te at 2.95 to 3.22 Å and 1 Sc at 2.98 Å. At a charge of +1, it has 1 Sc at 2.83 Å and 6 Te at 2.94 to 3.30 Å. At a charge of −1, it has 3 Te at 2.81 to 3.33 Å and 2 Bi at 3.00 to 3.06 Å, and one Te atom has moved 1.8 Å away from it.", "These energies put the crystal 23 meV per atom above its competing phases of other formulas, which is within the functional's error, so it is taken as level with them, which narrows the chemical potentials' range or fixes them. From its element at 0 K, whatever else that would form, it costs 0.04 eV less.", "At a charge of +2 the defect can capture an electron from the conduction-band bottom, which frees 0.81 eV. The atoms then move, by 3.2 amu^½ Å in mass-weighted distance, and give 0.16 eV to phonons, so the emission peaks at 0.65 eV. Of that relaxation, 0.05 eV is the correction for the cell's size, mostly for the ions' polarisation beyond it. The motion and its forces are only those within the cell. By the forces that set off that motion, the phonons' mean energy is 18 meV, and so the Huang–Rhys factor is 9.1. That makes the band 0.13 eV wide at half its height in the cold, and 0.22 eV at 300 K. The two states' parabolas cross 0.64 eV up, which is the classical barrier to capture without light. Any error in HSE06's gap passes into these energies. Stiff modes rule the phonons' mean energy, so the Huang–Rhys factor is a lower bound. In our tests in GaN, this method's emission peaks were 0.15 to 0.9 eV too low.", "That near the valence-band top, and at so high a charge, (+3/+2) may not lie in the gap at all, given the error of the correction for the cell's size. The search stops at a charge of +3, though the defect has more electrons to lose. So a level may be missing, and the formation energy too high where the Fermi level is low.", "The charge +2 is stable by only 0.10 eV, which is within this method's error, so it may not be stable at all. Each charge's spin was chosen at a k-point that splits degenerate levels, and in PBEsol unless another came close there, so a higher one may be the true one. Only its likeliest places were calculated, so a lower one may have been missed. Only the nearest neighbours are listed, so longer bonds may be left out."]}, "run_times": {"this_property": ["Our DFT code, r²SCAN single point, 2 runs (5 atoms): 5 s (64 k-points) and 17 s (338 k-points) on 4 vCPUs (Intel Xeon).", "Our DFT code, r²SCAN single point with band energies, 5 runs (5 atoms): from 4 s (121 k-points, bands at 4 k-points) to 8 s (64 k-points, bands at 49 k-points) on 4 vCPUs, summing to 30 s.", "Our DFT code, HSE06 single point with band energies (5 atoms, 100 k-points, bands at 3 k-points): 93 s on 16 vCPUs (AMD EPYC).", "Our DFT code, r²SCAN DFPT Γ-point phonons, permittivity and Born charges with their ground state (5 atoms, 169 k-points, further k-points of its own for the field's response): 38 s on 16 vCPUs (AMD EPYC).", "pydefect, finite-size charge corrections, 25 runs: 2 to 3 s each on 4 vCPUs, summing to 63 s.", "Its runs, timed or not, include those on the perfect crystal, and any on an element, but not those behind its hull of competing phases."]}}